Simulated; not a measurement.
{"formula": "Pd4Au5Zn2", "space_group": "P2/m", "property": "plasma frequency and Fermi velocity", "method": {"name": "r²SCAN", "program": "The DFT code and BoltzTraP2 26.3.1", "known_error": "In our tests on 28 metals, its plasma frequencies missed the measured ones by 13% in the median and were mostly too high, most of all in the magnets Fe and FeSn, at 1.7 and 2.6 times the measured."}, "notes": ["BoltzTraP2 interpolated the bands from 2325 irreducible k-points. The sums over the Fermi surface are at 300 K, without spin–orbit coupling. The plasma frequency is Drude's, unscreened. All electrons are taken to have one mean free path λ, which isn't calculated. Correlations that make electrons heavier are left out."], "structure": {"cell": {"a": 7.018, "b": 2.86, "c": 8.816, "beta": 94.4}, "sites": [["Pd", "2m", 0.2663, 0, 0.5649], ["Pd", "2m", 0.3149, 0, 0.1271], ["Au", "1b", 0, 0.5, 0], ["Au", "2n", 0.0471, 0.5, 0.3229], ["Au", "2n", 0.3319, 0.5, 0.8482], ["Zn", "2n", 0.4234, 0.5, 0.3609]], "relaxed_in": "r²SCAN", "starting_structure": "a calculated one from the Alexandria database"}, "values": {"plasma_frequency_eV": 6.23, "rms_fermi_velocity_1e5_m_per_s": 9.26, "resistivity_times_mean_free_path_1e-16_ohm_m2": 12.0, "lowest_plasma_frequency_eV": 5.79, "highest_plasma_frequency_eV": 6.84, "resistivity_times_mean_free_path_along_best_axis_1e-16_ohm_m2": 9.71, "resistivity_times_mean_free_path_along_worst_axis_1e-16_ohm_m2": 13.9}, "ground_state": {"method": "r²SCAN", "program": "dft", "energy_above_hull_meV_per_atom": 57, "magnetic_order": "none"}, "notes_on_the_results": {"notes": ["The plasma frequency is 6.84 eV along b, 6.01 at 12° from [101] and 5.79 at 24° from a, with a root mean square of 6.23. On their own k-mesh, these sums have 0.28 states per eV and atom at the Fermi level.", "The resistivity times λ is 9.71 × 10⁻¹⁶ Ω m² along b, 13.3 at 5° from [101] and 13.9 at 8° from [10−1], with a harmonic mean of 12.0."]}, "run_times": {"this_property": ["r²SCAN single point with band energies, 9 runs (11 atoms, 252 k-points): from 8 s (bands at 116 k-points) to 31 s (bands at 326 k-points) on 16 vCPUs, summing to 3.1 min.", "BoltzTraP2, band interpolation and Boltzmann transport, 4 runs (11 atoms, 9 bands): from 12 s (116 irreducible k-points) to 30 s (2,325 irreducible k-points) on 4 vCPUs, summing to 70 s.", "Together these used 54 vCPU-minutes."]}}